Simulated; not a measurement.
{"formula": "KBi4F13", "space_group": "I-4", "property": "point defect", "of": {"defect": "Zr on Bi's site"}, "method": {"name": "r²SCAN supercell at one k-point, searched from several starting structures in PBEsol, corrected for its size, and set against HSE06's band edges", "program": "VASP 6.6.1, with our DFT code for the band edges and the permittivity, and pydefect 0.10.1 for the correction"}, "notes": ["Charges from +1 to −1 were calculated, in a supercell of 72 atoms whose images lie 11.1 Å apart. There, at one mean-value k-point, away from Γ, VASP relaxed 13 defect structures with PBEsol, and then, with r²SCAN, the best at each charge that the defect held. A relaxation stops, often at its first step in the second functional, once it is predicted to gain under 4 meV more in the first or 8 meV in the second, and that gain is counted. One that runs out of steps may have up to 50 meV left. The size correction (after Kumagai and Oba) uses a static permittivity of 19 to 31 by axis.", "Each charge's spin was chosen at a k-point that splits degenerate levels, and in PBEsol unless another came close there, so a higher one may be the true one. Only the nearest neighbours are listed, so longer bonds may be left out. In such a compound of Bi, HSE06's gap may be too wide as well as too narrow, and the levels' depths err with it. The edges' error also passes into the formation energies of charged states, and of those with a shallow or localised carrier.", "The remaining notes are on the crystal's structure and ground state.", "Without spin–orbit coupling, the gap in r²SCAN of a compound of Pb, Bi or Po can be far wider than the real one, as it is in PbTe and Bi₂Te₃.", "With spin–orbit coupling a gap in r²SCAN is usually too narrow, so it needn't be nearer the real one than the gap without."], "caution": "Some of these results are doubtful; see the notes after them.", "values": {"host_band_gap_eV": 6.61, "stable_charges": [1], "further_charges_may_be_stable": true, "transition_levels": [], "formation_energy_with_fermi_level_at_valence_band_top_eV": {"+1": -3.41}, "formation_energy_with_fermi_level_in_mid_gap_eV": -0.11, "growth_for_these_energies": {"favours_the_defect": "most", "chemical_potentials_from_elements_at_0_K_eV": {"Zr": -6.4, "Bi": 0.0}, "in_equilibrium_with": ["elemental Bi", "solid BiF₃ from the Materials Project", "solid KZrF₅ from the Materials Project"]}}, "structure": {"cell": {"a": 9.131, "c": 6.227}, "sites": [["K", "2a", 0, 0, 0], ["Bi", "8g", 0.0552, 0.2998, 0.5072], ["F", "2c", 0, 0.5, 0.25], ["F", "8g", 0.0636, 0.3579, 0.893], ["F", "8g", 0.0879, 0.8561, 0.6723], ["F", "8g", 0.118, 0.7664, 0.2759]], "relaxed_in": "r²SCAN", "starting_structure": "a guess, made by putting other elements into another crystal's structure, and relaxing or resizing it with learned potentials"}, "ground_state": {"method": "r²SCAN", "program": "our DFT code", "energy_above_hull_meV_per_atom": 0, "magnetic_order": "none"}, "notes_on_the_results": {"notes": ["Aligned by the mean electrostatic potential, HSE06's valence-band top lies 0.66 eV below r²SCAN's, and its conduction-band bottom 0.25 eV above r²SCAN's, whose gap is 5.69 eV with the supercell's settings. These values leave out spin–orbit coupling, which narrows the ground state's gap by 0.80 eV. Unless it is said below, a deep level stays put while those edges move, so its depth changes by that edge's shift.", "At a charge of +1, it has 8 F at 2.06 to 2.24 Å, where Bi had 7 F at 2.19 to 2.61 Å, and lies 0.3 Å off the site. At a charge of −1, it has 8 F at 1.96 to 2.51 Å, where Bi had 7 F at 2.19 to 2.61 Å, and one F atom has moved 1.5 Å off its site.", "The following capture's numbers are only for information, and aren't settled, since the energy of one of its two charges isn't. At a charge of −1 the defect can capture a hole from the valence-band top, which frees 4.82 eV. The atoms then move, by 14.6 amu^½ Å in mass-weighted distance, and give 1.80 eV to phonons, so the emission peaks at 3.02 eV. Of that relaxation, 0.42 eV is the correction for the cell's size, mostly for the ions' polarisation beyond it. The motion and its forces are only those within the cell. By the forces that set off that motion, the phonons' mean energy is 29 meV, and so the Huang–Rhys factor is 62. That makes the band 0.54 eV wide at half its height in the cold, and 0.75 eV at 300 K. The two states' parabolas cross 1.3 eV up, which is the classical barrier to capture without light. Any error in HSE06's gap passes into these energies. This capture is at the level (0/−1), 4.82 eV above the valence-band top and 1.79 eV below the conduction-band bottom. That isn't among the levels above, since the state at a charge of 0 misses being stable by 0.36 eV where it comes nearest. In that state, with one unpaired electron and 81% of the atoms' spin on one Bi, it has 8 F at 1.98 to 2.37 Å, where Bi had 7 F at 2.19 to 2.61 Å, and one F atom has moved 1.0 Å towards the defect's site.", "At a charge of −1 at least one starting structure didn't settle, or rearranged the whole cell, and is left out. Where Zr has a partly filled d or f shell, its levels are less sure, since r²SCAN misplaces such a shell.", "At a charge of −1, but for the move of the conduction-band bottom to HSE06's, electrons are bound hardly more deeply than in the perfect crystal, if at all, and may lie on the host. So that charge isn't counted. Whether a charge more negative than +1 is stable isn't known, since that turns on an energy that this method can't give.", "These numbers aren't settled, and are only for information. With the Fermi level at the valence-band top, the formation energy came out at 2.13 eV at a charge of 0 and 6.94 eV at −1. Counted from the valence-band top, the runs put the level (+1/−1) at 5.18 eV.", "F₂ is taken as no richer than at 1000 K and 1 bar, and all else is at 0 K. With the Fermi level less than 3.41 eV above the valence-band top its energy is below zero, so it would form until it had pushed the Fermi level back."], "on_the_method": {"known_error": "Twenty donors' levels were 0.15 eV from measured ones on average, but the seven deeper than 0.1 eV were 0.4 off and the worst 1.4; formation energies were 0.5 eV off for Schottky and Frenkel pairs, nearly all in halides, and a like calculation of neutral oxygen vacancies was 0.8 eV off."}}, "run_times": {"this_property": ["Our DFT code, HSE06 single point with band energies (18 atoms, 3×3×3 k-mesh, bands at 3 k-points): 64 s on 16 vCPUs (Intel Xeon).", "Our DFT code, r²SCAN single point with band energies (18 atoms, 5×5×5 k-mesh, bands at 4 k-points): 26 s on 4 vCPUs (Intel Xeon).", "Our DFT code, r²SCAN DFPT Γ-point phonons, permittivity and Born charges with their ground state (18 atoms, 32 k-points, further k-points of its own for the field's response): 33 s on 16 vCPUs (AMD EPYC).", "pydefect, finite-size charge corrections, 12 runs: 2 to 4 s each on 4 vCPUs, summing to 34 s.", "Its runs, timed or not, include those on the perfect crystal, and any on an element, but not those behind its hull of competing phases."]}}